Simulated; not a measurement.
{"formula": "Y(SH)S", "space_group": "P2_1/m", "property": "effective masses", "method": {"name": "r²SCAN without spin–orbit coupling or phonons, as the bare bands' conductivity masses, averaged over each edge's carriers at 300 K", "program": "The DFT code and BoltzTraP2 26.3.1", "known_error": "In our tests against HSE06 with spin–orbit coupling, r²SCAN's mean masses were 8% off for the electrons of 12 semiconductors and 13% off for the holes of nine, which were mostly too light."}, "notes": ["A carrier's mass is the harmonic mean over directions.", "The distance to the next band is the least at one k-point, among the states within 0.1 eV of the edge.", "Coordinates of k are in the reciprocal axes of the conventional cell.", "The remaining notes are on the crystal's structure and ground state.", "The gap in r²SCAN is typically 20 to 30% too narrow, by our tests."], "structure": {"cell": {"a": 5.383, "b": 4.182, "c": 7.218, "beta": 109.18}, "sites": [["Y", "2e", 0.1701, 0.25, 0.3182], ["H", "2e", 0.505, 0.25, 0.9224], ["S", "2e", 0.7213, 0.25, 0.4253], ["S", "2e", 0.7606, 0.25, 0.9389]], "relaxed_in": "r²SCAN", "starting_structure": "a calculated one, made by putting other elements into a structure from the Materials Project or the Crystallography Open Database and relaxing it with the learned potential PET-OMat"}, "values": {"electron_mass_mₑ": 1.1, "electron_masses_by_direction_mₑ": {"at 9° from the normal to the bc plane": 0.83, "along b": 1.3, "at 9° from c": 1.6}, "electron_density_of_states_mass_mₑ": 1.2, "effective_density_of_conduction_states_at_300_K_per_cm3": 3.1e+19, "conduction_bottom_at": "Γ", "distance_to_the_next_conduction_band_eV": 0.88, "hole_mass_mₑ": 0.77, "hole_masses_by_direction_mₑ": {"along c": 0.41, "normal to the bc plane": 1.0, "along b": 2.4}, "hole_density_of_states_mass_mₑ": 1.3, "effective_density_of_valence_states_at_300_K_per_cm3": 3.7e+19, "valence_top_at": "zone-boundary point k = (0.5, 0, 0)", "distance_to_the_next_valence_band_eV": 0.11}, "ground_state": {"method": "r²SCAN", "program": "dft", "energy_above_hull_meV_per_atom": 7, "magnetic_order": "none"}, "run_times": {"this_property": ["r²SCAN single point with band energies (8 atoms, 72 k-points, bands at 104 k-points): 11 s on 4 vCPUs (Intel Xeon).", "r²SCAN single point with band energies, 4 runs (8 atoms, 72 k-points): from 4 s (bands at 264 k-points) to 33 s (bands at 320 k-points) on 16 vCPUs (Intel Xeon), summing to 50 s.", "BoltzTraP2, band interpolation and Boltzmann transport (8 atoms, 4 bands, 620 irreducible k-points): 9 s on 4 vCPUs (Intel Xeon).", "Together these used 15 vCPU-minutes."]}}